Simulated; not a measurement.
{"formula": "Ba2GeS4", "space_group": "Pnma", "property": "point defect", "of": {"defect": "S vacancy", "site_is_one_of": [["S", "4c", 0.0161, 0.25, 0.9048], ["S", "4c", 0.1877, 0.25, 0.4062], ["S", "8d", 0.1743, 0.5131, 0.6471]]}, "method": {"name": "DD-RSH-CAM supercell at one k-point, with the atoms held where r²SCAN+rVV10 left them after a search in PBEsol, and corrected for its size", "program": "VASP 6.6.1, with our DFT code for the band gap and the permittivities, and pydefect 0.10.1 for the correction", "known_error": "Seven anion vacancies' levels were 0.2 eV from measured ones on average."}, "notes": ["Charges from +2 to 0 were calculated, in a supercell of 56 atoms whose images lie 11.3 Å apart. There, at one mean-value k-point, away from Γ, VASP relaxed seven defect structures with PBEsol, and then, with r²SCAN+rVV10, the best at each charge that the defect held. A relaxation stops, often at its first step in the second functional, once it is predicted to gain under 4 meV more in the first or 8 meV in the second, and that gain is counted. One that runs out of steps may have up to 50 meV left. The size correction (after Kumagai and Oba) uses a static permittivity of 13 to 21 by axis.", "The remaining notes are on the crystal's structure and ground state.", "A real form can lie above another if it is made at high pressure or temperature. DFT can also misrank two forms, as r²SCAN puts rutile above anatase, and hcp Co above bcc.", "The gap in r²SCAN+rVV10 is typically 20 to 30% too narrow, by our tests."], "caution": "Some of these results are doubtful; see the notes after them.", "structure": {"cell": {"a": 8.963, "b": 6.831, "c": 12.279}, "sites": [["Ba", "4c", 0.0186, 0.25, 0.1704], ["Ba", "4c", 0.3738, 0.25, 0.9179], ["Ge", "4c", 0.2725, 0.25, 0.5754], ["S", "4c", 0.0161, 0.25, 0.9048], ["S", "4c", 0.1877, 0.25, 0.4062], ["S", "8d", 0.1743, 0.5131, 0.6471]], "relaxed_in": "r²SCAN+rVV10", "starting_structure": "a measured one from the Crystallography Open Database"}, "values": {"host_band_gap_eV": 4.08, "stable_charges": [2, 1, 0], "further_charges_may_be_stable": true, "transition_levels": [{"charges": "+2/+1", "above_valence_band_eV": 1.75, "below_conduction_band_eV": 2.33}, {"charges": "+1/0", "above_valence_band_eV": 1.84, "below_conduction_band_eV": 2.24}]}, "ground_state": {"method": "r²SCAN+rVV10", "program": "our DFT code", "energy_above_hull_meV_per_atom": 15, "magnetic_order": "none"}, "notes_on_the_results": {"notes": ["The perfect crystal gains by a distortion that a defect or a carrier set off in another calculation, so it is probably unstable at 0 K, and these numbers are for the undistorted form.", "From another starting structure this defect rearranged the whole cell, so a lower form exists, its energies are upper limits, and its levels may be wrong.", "VASP then ran DD-RSH-CAM on three of the defect's structures and on the perfect cell, with the atoms held. Those are the states that were stable in r²SCAN or might become so, and the hybrid hasn't tested any other charge. The valence-band top is the perfect cell's highest level, moved by r²SCAN's step from its k-point to the true top, and the gap of 4.1 eV is DD-RSH-CAM's by our DFT code. DD-RSH-CAM's share of exact exchange falls from 100% at short range to 20% at long range, which is the inverse of the crystal's electronic permittivity, and is half way between at 0.4 Å.", "As the Fermi level rises through the gap, the defect's charge goes from +2 to +1, then 0. (+2/+1) lies 1.75 eV above the valence-band top and 2.33 eV below the conduction-band bottom. (+1/0) lies 1.84 eV above the valence-band top and 2.24 eV below the conduction-band bottom. No negative state was found to be stable in the gap.", "Counting from the valence-band top, the study from r²SCAN+rVV10's energies, in HSE06's gap of 3.4 eV, has (+2/+1) at 1.18 eV; (+1/0) at 1.26 eV. That puts (+2/+1) 2.19 eV and (+1/0) 2.11 eV below HSE06's conduction-band bottom.", "At a charge of +2, its nearest Ge (at first 2.21 Å away) moves about 0.35 Å outwards. At a charge of +1, with one unpaired electron and 63% of the atoms' spin on one Ge and one S, its nearest Ge (at first 2.21 Å away) moves about 0.2 Å inwards. At a charge of 0, its nearest Ge (at first 2.21 Å away) moves about 0.55 Å inwards.", "It didn't settle on every site, so a lower one may have been missed. No run was made at a negative charge, since the search stops where PBEsol shows no level of the defect's own for more electrons, so such a state isn't ruled out.", "The charge +1 is stable by only 0.05 eV, which is within this method's error, so it may not be stable at all.", "The remaining notes are on the crystal's structure and ground state.", "The crystal lies 15 meV per atom above another structure of this formula, one built by analogy with a form of Sr₂GeS₄, in space group P2_1/m."]}, "run_times": {"this_property": ["Our DFT code, r²SCAN DFPT permittivity and Born charges with their ground state (28 atoms, 24 k-points, further k-points of its own for the field's response): 2.8 min on 16 vCPUs (AMD EPYC).", "Our DFT code, RPA@r²SCAN dielectric matrix at one q-point with its ground state (28 atoms, 2 k-points, 3,136 empty bands, 100 eV screening cutoff): 6.1 min on 16 vCPUs (AMD EPYC).", "Our DFT code, DD-RSH-CAM single point (28 atoms, 18 k-points): 3.7 min on 32 vCPUs (AMD EPYC).", "Our DFT code, DD-RSH-CAM's screened stand-in single point with band energies (28 atoms, 18 k-points, bands at 1 k-point): 5.1 min on 32 vCPUs (AMD EPYC).", "Our DFT code, r²SCAN single point (28 atoms, 18 k-points): 24 s on 4 vCPUs (AMD EPYC).", "Our DFT code, r²SCAN single point (28 atoms, 48 k-points): 8 s on 16 vCPUs (AMD EPYC).", "Our DFT code, r²SCAN single point with band energies, 2 runs (28 atoms, 18 k-points): 13 s (bands at 19 k-points) and 22 s (bands at 44 k-points) on 16 vCPUs (AMD EPYC).", "Our DFT code, HSE06 single point with band energies (28 atoms, 18 k-points, bands at 1 k-point): 3.6 min on 32 vCPUs (AMD EPYC).", "Our DFT code, r²SCAN single point with band energies (28 atoms, 32 k-points, bands at 4 k-points): 14 s on 16 vCPUs (AMD EPYC).", "Our DFT code, r²SCAN DFPT Γ-point phonons, permittivity and Born charges with their ground state (28 atoms, 24 k-points, further k-points of its own for the field's response): 3.8 min on 16 vCPUs (AMD EPYC).", "pydefect, finite-size charge corrections, 10 runs: 2 to 3 s each on 4 vCPUs (AMD EPYC), summing to 28 s.", "Its runs, timed or not, include those on the perfect crystal, and the semilocal search for the defect's structures."]}}